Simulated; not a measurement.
{"formula": "Ca2ScGaS5", "space_group": "Cmc2_1", "property": "electric field gradients and quadrupole couplings", "method": {"name": "r²SCAN", "program": "dft", "known_error": "In our tests on 74 crystals, 83 quadrupole couplings of various elements lay typically 10% from the measured ones, and within 25% four times in five, though small ones can be far off."}, "notes": ["The gradients are for atoms at rest. Vzz is the tensor's principal value of largest size. A coupling is the size of eQVzz/h, for the isotope's tabulated quadrupole moment Q (Stone, IAEA, INDC(NDS)-0833, 2021). A site's number counts its element's sites in the structure's order.", "The remaining notes are on the crystal's structure and ground state.", "The gap in r²SCAN is typically 20 to 30% too narrow, by our tests."], "caution": "Some of these results are doubtful; see the notes after them.", "structure": {"cell": {"a": 3.762, "b": 16.899, "c": 11.946}, "sites": [["Ca", "4a", 0, 0.1141, 0], ["Ca", "4a", 0, 0.1299, 0.3563], ["Sc", "4a", 0, 0.2108, 0.6486], ["Ga", "4a", 0, 0.4425, 0.2409], ["S", "4a", 0, 0.0482, 0.6309], ["S", "4a", 0, 0.289, 0.0045], ["S", "4a", 0, 0.3119, 0.3007], ["S", "4a", 0, 0.3567, 0.6725], ["S", "4a", 0, 0.497, 0.9045]], "relaxed_in": "r²SCAN", "starting_structure": "a calculated one from the Alexandria database"}, "values": {"sites": {"Ca1": {"Vzz_1e21_V_per_m2": -1.54, "asymmetry": 0.92, "isotope": "43Ca", "quadrupole_coupling_size_MHz": 1.52, "highest_NQR_line_MHz": 0.295}, "Ca2": {"Vzz_1e21_V_per_m2": -1.26, "asymmetry": 0.65, "isotope": "43Ca", "quadrupole_coupling_size_MHz": 1.25, "highest_NQR_line_MHz": 0.255}, "Sc": {"Vzz_1e21_V_per_m2": 0.61, "asymmetry": 0.09, "isotope": "45Sc", "quadrupole_coupling_size_MHz": 3.23, "highest_NQR_line_MHz": 0.692}, "Ga": {"Vzz_1e21_V_per_m2": -5.15, "asymmetry": 0.81, "Vzz_axis": "towards a neighbouring S", "isotope": "69Ga", "quadrupole_coupling_size_MHz": 21.3, "highest_NQR_line_MHz": 11.8}, "S1": {"Vzz_1e21_V_per_m2": 9.03, "asymmetry": 0.71, "isotope": "33S", "quadrupole_coupling_size_MHz": 15.2, "highest_NQR_line_MHz": 8.19}, "S2": {"Vzz_1e21_V_per_m2": -1.73, "asymmetry": 0.41, "isotope": "33S", "quadrupole_coupling_size_MHz": 2.9, "highest_NQR_line_MHz": 1.49}, "S3": {"Vzz_1e21_V_per_m2": 5.57, "asymmetry": 0.05, "isotope": "33S", "quadrupole_coupling_size_MHz": 9.35, "highest_NQR_line_MHz": 4.68}, "S4": {"Vzz_1e21_V_per_m2": 2.15, "asymmetry": 0.09, "isotope": "33S", "quadrupole_coupling_size_MHz": 3.6, "highest_NQR_line_MHz": 1.8}, "S5": {"Vzz_1e21_V_per_m2": 9.38, "asymmetry": 0.18, "isotope": "33S", "quadrupole_coupling_size_MHz": 15.7, "highest_NQR_line_MHz": 7.91}}}, "ground_state": {"method": "r²SCAN", "program": "dft", "energy_above_hull_meV_per_atom": 31, "magnetic_order": "none"}, "notes_on_the_results": {"notes": ["By Löwdin's projections, Ga's p orbital along the axis of Vzz holds 0.61 electrons, and the two across it 0.58 each on average. These counts move charge from anions to cations, so they compare only between sites with like neighbours, and to about 0.03 electron. In our tests an imbalance of under 0.2 electron followed the gradient poorly.", "Where the asymmetry is near 1, Vzz's sign and axis say little."]}, "run_times": {"this_property": ["r²SCAN single point with electric field gradients (18 atoms, 120 k-points): 33 s on 4 vCPUs (AMD EPYC).", "r²SCAN single point (18 atoms, 120 k-points): 49 s on 4 vCPUs (AMD EPYC).", "Together these used 5.5 vCPU-minutes."]}}